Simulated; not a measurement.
{"formula": "TaNbFe2", "space_group": "P4/mmm", "property": "plasma frequency and Fermi velocity", "method": {"name": "r²SCAN", "program": "The DFT code and BoltzTraP2 26.3.1", "known_error": "In our tests on 28 metals, its plasma frequencies missed the measured ones by 13% in the median and were mostly too high, most of all in the magnets Fe and FeSn, at 1.7 and 2.6 times the measured."}, "notes": ["BoltzTraP2 interpolated the bands from 2024 irreducible k-points. The sums over the Fermi surface are at 300 K, without spin–orbit coupling. The plasma frequency is Drude's, unscreened. All electrons are taken to have one mean free path λ, which isn't calculated. Correlations that make electrons heavier are left out.", "These are the figures of the magnetic order that is given, and can change much with that order.", "The remaining notes are on the crystal's structure and ground state.", "r²SCAN puts the magnetic metals Cr, Fe and Co too low in energy beside many of their compounds, so one that has been made can seem unstable, most of all where that element is among its competing phases.", "r²SCAN can give a metal moments that are too large, or that the real one lacks, and can choose the wrong order."], "values": {"plasma_frequency_eV": 5.22, "rms_fermi_velocity_1e5_m_per_s": 4.72, "resistivity_times_mean_free_path_1e-16_ohm_m2": 9.04, "lowest_plasma_frequency_eV": 5.16, "highest_plasma_frequency_eV": 5.34, "resistivity_times_mean_free_path_along_best_axis_1e-16_ohm_m2": 8.94, "resistivity_times_mean_free_path_along_worst_axis_1e-16_ohm_m2": 9.09, "spin_polarisation_of_current_percent": 57}, "structure": {"cell": {"a": 3.068, "c": 6.147}, "sites": [["Ta", "1a", 0, 0, 0], ["Nb", "1b", 0, 0, 0.5], ["Fe", "2h", 0.5, 0.5, 0.2473]], "relaxed_in": "r²SCAN", "starting_structure": "a calculated one from the Alexandria database"}, "ground_state": {"method": "r²SCAN", "program": "dft", "energy_above_hull_meV_per_atom": 71, "magnetic_order": "ferromagnetic"}, "notes_on_the_results": {"notes": ["The plasma frequency is 5.16 eV in the ab plane and 5.34 along c, with a root mean square of 5.22.", "The resistivity times λ is 9.09 × 10⁻¹⁶ Ω m² in the ab plane and 8.94 along c, with a harmonic mean of 9.04.", "The mean plasma frequency is 4.63 eV for the majority spin and 2.41 eV for the minority spin, which add in squares. In these sums the two spins have 0.55 and 0.13 states per eV and atom, with root-mean-square velocities of 4.66 and 4.98 × 10⁵ m/s. With one relaxation time, the current's spin polarisation is 57%, in favour of the majority spin."]}, "run_times": {"this_property": ["r²SCAN single point with band energies, 8 runs (4 atoms, 3,888 k-points, spin-polarised): from 13 s (bands at 320 k-points) to 25 s (bands at 792 k-points) on 16 vCPUs (Intel Xeon), summing to 2.2 min.", "BoltzTraP2, band interpolation and Boltzmann transport, 4 runs (4 atoms, 10 bands): from 8 s (126 irreducible k-points) to 33 s (2,024 irreducible k-points) on 4 vCPUs (AMD EPYC), summing to 60 s.", "Together these used 40 vCPU-minutes."]}}